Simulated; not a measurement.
{"formula": "FeI2", "space_group": "C2/m", "property": "a calculation that gave no result", "of": {"calculation": "a slab", "settings": {"faces": 3, "most_electrons": 3000, "hybrid_electrons": 1650, "states": true, "thickness": 12, "hybrid": true}, "face": "(1 1 -1)", "cut": "1 of 2"}, "method": {"name": "a slab, for the crystal as relaxed in r²SCAN+U+rVV10 (U = 2.5 eV on Fe)", "program": "dft"}, "notes": ["Those differ slightly, which adds to the error of any difference between the runs, and can by itself fail a check.", "The remaining notes are on the crystal's structure and ground state.", "In our tests on five chlorides and bromides, the gap in r²SCAN with a U was up to 1.5 eV too narrow.", "With spin–orbit coupling a gap in r²SCAN+U+rVV10 is usually too narrow, so it needn't be nearer the real one than the gap without.", "r²SCAN+U+rVV10 can choose the wrong magnetic order, or give one to a crystal that really has none.", "With a U, an order of the d orbitals can distort a crystal far more than it really does."], "caution": "The crystal's structure or ground state is in some doubt; see the notes after the results.", "structure": {"cell": {"a": 6.956, "b": 4.119, "c": 6.773, "beta": 90.5}, "sites": [["Fe", "2a", 0, 0, 0], ["I", "4i", 0.3326, 0, 0.2397]], "relaxed_in": "r²SCAN+U+rVV10 (U = 2.5 eV on Fe)", "starting_structure": "a calculated one from the Materials Project"}, "ground_state": {"method": "r²SCAN+U+rVV10", "program": "dft", "energy_above_hull_meV_per_atom": 0, "magnetic_order": "antiferromagnetic"}, "notes_on_the_results": {"notes": ["The slab of (1 1 -1) gave no values. A run needed more time or memory than it was given.", "The remaining notes are on the crystal's structure and ground state.", "The crystal's relaxation began in space group P-3m1 with 3 atoms in the primitive cell, and didn't keep that symmetry.", "An estimate puts this formula's other structure higher. It rests on a stored DFT result in the DFT code's r²SCAN+U, shifted by a fit to the scale of the DFT code's r²SCAN+U+rVV10. Only the shift depends on a structure that a learned potential relaxed.", "In rougher runs, whose k-points may differ, another magnetic order lies only 1.5 meV per Fe below the one that is given, and has a gap in r²SCAN+U+rVV10 that is about 0.4 eV narrower."]}, "run_times": {"this_calculation": ["The learned potential PET-OMat, first guess at the structure, which DFT may not use (6 atoms): 10 s on 4 vCPUs (Intel Xeon).", "The learned potential PET-OMat, screening and relaxations of candidate slabs, 3 runs (at most 96 atoms): from 30 s (1 face) to 2.9 min (13 faces) on 16 vCPUs (AMD EPYC), summing to 4.0 min.", "r²SCAN+U+rVV10 relaxation in a fixed cell, 8 runs (spin-polarised): from 18 s (6 atoms, 72 k-points, 4 steps) to 26 min (36 atoms, 6 k-points, cell with vacuum, 7 steps) on 16 vCPUs, summing to 42 min.", "r²SCAN+U+rVV10 single point, 4 runs (spin-polarised): from 36 s (6 atoms, 60 k-points) to 54 s (12 atoms, 6 k-points, cell with vacuum) on 4 vCPUs (Intel Xeon), summing to 2.9 min.", "r²SCAN+U+rVV10 single point, 7 runs (spin-polarised, cell with vacuum): from 18 s (12 atoms, 15 k-points) to 9.5 min (36 atoms, 6 k-points) on 16 vCPUs, summing to 25 min.", "r²SCAN+U+rVV10 single point with band energies, 2 runs (spin-polarised, cell with vacuum): 2.3 min (18 atoms, 15 k-points, bands at 35 k-points) and 6.1 min (36 atoms, 9 k-points, bands at 20 k-points) on 16 vCPUs (Intel Xeon).", "r²SCAN+U+rVV10 single point with band energies (6 atoms, 45 k-points, bands at 1 k-point, spin-polarised): 24 s on 4 vCPUs (Intel Xeon).", "HSE06 single point with band energies (6 atoms, 45 k-points, bands at 8 k-points, spin-polarised): 49 s on 16 vCPUs (AMD EPYC).", "PBEsol+U single point, 2 runs (6 atoms, 16 k-points, spin-polarised): 7 to 11 s each on 4 vCPUs (AMD EPYC).", "PBEsol+U search for the lowest filling of the orbitals (6 atoms, 16 k-points, spin-polarised, light settings): 14 s on 4 vCPUs (AMD EPYC).", "HSE06 single point with band energies (6 atoms, 45 k-points, bands at 8 k-points, spin-polarised): 3.3 min on 16 vCPUs (AMD EPYC).", "HSE06 single point (12 atoms, 6 k-points, spin-polarised, cell with vacuum): 7.6 min on 16 vCPUs (Intel Xeon).", "r²SCAN+U+rVV10 single point, with its SCF unconverged (36 atoms, 9 k-points, spin-polarised, cell with vacuum): 31 min on 16 vCPUs (Intel Xeon).", "r²SCAN+U+rVV10 single point, with its SCF unconverged, 2 runs (36 atoms, 49 k-points, spin-polarised, cell with vacuum): 1.7 to 2.4 h each on 32 vCPUs (Intel Xeon).", "r²SCAN+U+rVV10 single point (36 atoms, 9 k-points, spin-polarised, cell with vacuum): 2.1 h on 32 vCPUs (Intel Xeon).", "r²SCAN+U+rVV10 single point, out of memory (36 atoms, 49 k-points, spin-polarised, cell with vacuum): 12 s on 32 vCPUs (Intel Xeon).", "HSE06 single point, with its SCF unconverged, 2 runs (24 atoms, 4 k-points, spin-polarised, cell with vacuum): 13 to 14 min each on 16 vCPUs (Intel Xeon).", "r²SCAN+U+rVV10 relaxation in a fixed cell, with its SCF unconverged (36 atoms, 6 k-points, spin-polarised, cell with vacuum): 50 min on 16 vCPUs (Intel Xeon).", "r²SCAN+U+rVV10 relaxation in a fixed cell (36 atoms, 6 k-points, spin-polarised, cell with vacuum, 5 steps): 2.1 h on 32 vCPUs (Intel Xeon).", "Together these used 317 vCPU-hours."]}}